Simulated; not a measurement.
{"formula": "Pm6TeO12", "space_group": "R-3", "property": "relaxed structure and formation energy", "method": {"name": "r²SCAN", "program": "our DFT code", "known_error": "On compounds of trivalent lanthanides with 4f in the core in our tests, it missed measured volumes by 1.5% and five formation enthalpies by 0.1 eV per atom on average. Its competing phases and elements may have used any of our builds. Put on one zero, their energies agreed within 0.13 meV per atom in nine of ten, but about one magnetic run in fifty ended in another state."}, "notes": ["A learned potential took the relaxation's first steps, and DFT finished it. No distortion of lower symmetry was looked for, except any that an order of spins or orbitals brings, so the crystal may be unstable against one.", "The values with spin–orbit coupling rest on a further run, with no atom moved. All the others leave it out.", "The hull is built from a list of measured and predicted phases of these elements, in the same method. Most of those were relaxed by a learned potential and then loosely by DFT, which in a few left the potential's cell as it was.", "The density takes Pm's mass number as 145.", "A label such as O1 counts that element's sites, in the structure's order.", "The formation energy is relative to double hcp Pm, trigonal Te and O₂ molecules.", "Our list of phases has no other structure of this formula, so none was compared.", "Pm is calculated as trivalent, with its 4f electrons held in the core, so their moment and levels are left out. Its PAW file is pslibrary's, regenerated with an added f projector that was set by agreement with VASP.", "Holding 4f in the core leaves false steps in formation energy from one lanthanide to the next. In our tests against measurement, and relative to La₂O₃, the sesquioxides in plain r²SCAN are bound too weakly by 0.4 eV for each Pr, 0.25 for Nd and 0.1 for Sm, and too strongly by up to 0.1 for Tb to Er and 0.2 for Tm. Gd's and Lu's, with 4f in the valence, are 0.15 and 0.2 too weak on that scale. The steps are smaller in alloys. The energy above the hull mostly cancels these steps. A frozen 4f shell overstates the lanthanides' contraction. In our r²SCAN tests against measured cells, insulators' volumes were typically 2% too large with Pr or Nd and 1 to 2% too small with Dy to Tm, against 0.5% too large with Y, La or Lu.", "Promethium has no stable isotope, so this crystal is radioactive.", "The gap in r²SCAN is usually too narrow, but the 4f levels that are left out, above all Pr's and Tb's, can really lie inside a wide gap, and make the real one narrower still.", "Its values with spin–orbit coupling are our DFT code's without it, plus the changes that VASP finds in r²SCAN, since our DFT code can't add it with our PAW files that hold 4f electrons in the core."], "values": {"formation_energy_eV_per_atom": -3.259, "energy_above_hull_meV_per_atom": 0, "band_gap_eV": 3.35, "gap_is_direct": false, "least_direct_gap_eV": 3.53, "density_g_per_cm3": 6.95, "volume_Å3_per_atom": 14.94, "magnetic_order_without_4f_moments": "none", "formation_energy_with_spin_orbit_eV_per_atom": -3.25, "band_gap_with_spin_orbit_eV": 3.35, "least_direct_gap_with_spin_orbit_eV": 3.53, "dimensions_of_bonding": 3, "is_polar": false, "nearest_neighbours_Å": {"Te–O": 1.96, "Pm–O": 2.28}, "neighbours": {"Pm": "7 O at 2.28 to 2.72 Å", "Te": "6 O at 1.96 Å [TeO₆ octahedron, angles 86 to 94°]", "O1": "4 Pm at 2.28 to 2.35 Å", "O2": "1 Te at 1.96 Å and 3 Pm (1 at 2.49, 1 at 2.54 and 1 at 2.72 Å)"}, "shortest_distances_of_other_pairs_Å": {"Pm–Pm": 3.67}, "lowest_mixture_of_other_formulas": [{"formula": "Pm2O3", "space_group": "Ia-3", "share_of_atoms": 0.526, "formation_energy_eV_per_atom": -3.675, "structure_is_from": "the Materials Project"}, {"formula": "Pm2TeO6", "space_group": "P2_12_12_1", "share_of_atoms": 0.474, "formation_energy_eV_per_atom": -2.726, "structure_is_by_analogy": true}], "energy_above_that_mixture_meV_per_atom": -34}, "structure": {"cell": {"a": 10.094, "c": 9.652}, "sites": [["Pm", "18f", 0.0447, 0.255, 0.645], ["Te", "3a", 0, 0, 0], ["O", "18f", 0.0357, 0.226, 0.4033], ["O", "18f", 0.0419, 0.1808, 0.8914]], "relaxed_in": "r²SCAN", "before_relaxation": {"source": "a calculated one from the Open Quantum Materials Database", "space_group": "R-3", "cell": {"a": 10.071, "c": 9.62}, "sites": [["Pm", "18f", 0.0445, 0.2548, 0.645], ["Te", "3a", 0, 0, 0], ["O", "18f", 0.0357, 0.2252, 0.4028], ["O", "18f", 0.042, 0.1824, 0.8903]]}}, "notes_on_the_results": {"notes": ["Through its 7 O, Pm shares edges with 8 Pm and 1 Te, and corners with 2 Pm and 1 Te. Through its 6 O, Te shares edges with 6 Pm, and corners with 6 Pm.", "The relaxed crystal is itself among the listed phases, one built by analogy with a form of Y₆TeO₁₂.", "No moments survive from a start with parallel spins.", "The band gap is indirect, from a point near k = (0.51, −0.4, 0.19) to Γ. The least direct gap lies at Γ. Here k is in the reciprocal axes of the conventional cell.", "In VASP's r²SCAN, the gap with spin–orbit coupling is 3.34 eV, against 3.34 eV without it."]}, "run_times": {"relaxation_and_ground_state": ["The learned potential PET-OMat, first guess at the structure, which DFT may not use (19 atoms): 9 s on 4 vCPUs (Intel Xeon).", "Our DFT code, r²SCAN single point (19 atoms, 54 k-points, spin-polarised): 29 s on 4 vCPUs (Intel Xeon).", "Our DFT code, r²SCAN single point (19 atoms, 160 k-points): 4 s on 16 vCPUs (AMD EPYC).", "Our DFT code, r²SCAN relaxation (19 atoms, 54 k-points, 6 steps): 13 s on 16 vCPUs (Intel Xeon).", "Our DFT code, r²SCAN single point with band energies (19 atoms, 54 k-points, bands at 47 k-points): 4 s on 16 vCPUs (AMD EPYC).", "Our DFT code, r²SCAN single point with band energies, 2 runs (19 atoms, 54 k-points): 21 s (bands at 15 k-points) and 27 s (bands at 18 k-points) on 4 vCPUs (Intel Xeon)."]}}